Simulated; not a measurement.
{"formula": "CsReBr4", "space_group": "Pbca", "property": "band gap and magnetic moments under pressure", "method": {"name": "r²SCAN+rVV10, from cells of slightly less and more volume with the shape and atoms relaxed, at 0 K", "program": "dft", "known_error": "In our tests of r²SCAN on nine mostly stiff crystals without moments, the gap's dE/d ln V was on average 1.0 eV from the measured one and its dE/dP 7 meV per GPa, though a soft crystal's error per GPa can be many times that, and those tests say nothing of a magnet's slopes."}, "notes": ["The slopes leave out spin–orbit coupling, which can change them.", "The remaining notes are on the crystal's structure and ground state.", "Without a U, the gap in r²SCAN+rVV10 of a compound with moments on an open d shell can be several times too narrow.", "The magnetic orders were compared without spin–orbit coupling, which is strong on Re, and can change which is lowest.", "r²SCAN+rVV10 can choose the wrong magnetic order, or give one to a crystal that really has none."], "caution": "Some of these results are doubtful; see the notes after them.", "structure": {"cell": {"a": 10.314, "b": 12.296, "c": 12.778}, "sites": [["Cs", "8c", 0.1753, 0.1998, 0.1398], ["Re", "8c", 0.0599, 0.0156, 0.4286], ["Br", "8c", 0.0304, 0.2139, 0.3964], ["Br", "8c", 0.0868, 0.0094, 0.7245], ["Br", "8c", 0.1482, 0.6647, 0.8803], ["Br", "8c", 0.2206, 0.5587, 0.4972]], "relaxed_in": "r²SCAN+rVV10", "starting_structure": "a measured one from the Crystallography Open Database"}, "values": {"gap_slope_with_pressure_meV_per_GPa": -71.2, "gap_slope_with_log_volume_eV": 0.82, "least_direct_gap_slope_with_log_volume_eV": 0.71, "log_moment_slope_with_log_volume": 0.17, "hydrostatic_bulk_modulus_GPa": 11.5}, "ground_state": {"method": "r²SCAN+rVV10", "program": "dft", "energy_above_hull_meV_per_atom": 52, "band_gap_eV": 1.5, "band_gap_with_spin_orbit_eV": 1.43, "magnetic_order": "antiferromagnetic"}, "notes_on_the_results": {"notes": ["With 2% less and more volume (steps of 0.02 in ln V), and the shape and atoms relaxed, in the same magnetic order, the pressure changes by +0.25 and −0.21 GPa, which is a bulk modulus of 11.5 GPa. Each 1% of volume changes a by 0.47%, b by 0.27% and c by 0.26%.", "The r²SCAN+rVV10 gap changes by −17 meV when squeezed and by +15 meV when stretched, so dE/d ln V is 0.82 eV and dE/dP is −71.2 meV per GPa.", "The least direct gap changes by −15 meV when squeezed and by +13 meV when stretched, so its dE/d ln V is 0.71 eV and its dE/dP is −62.3 meV per GPa.", "The integral of the spin density's size, which is 0.21 μB per atom, changes by −0.36% when squeezed and by +0.33% when stretched, so d ln m/d ln V is 0.17.", "A slope of under 1 eV in the volume is within the method's error, so even its sign is unsure."]}, "run_times": {"this_property": ["r²SCAN+rVV10 relaxation in a fixed cell, 6 runs (48 atoms, 36 k-points, spin-polarised): from 2.6 min (1 step) to 15 min (4 steps) on 16 vCPUs (Intel Xeon), summing to 42 min.", "r²SCAN+rVV10 single point with band energies, 3 runs (48 atoms, 36 k-points, bands at 66 k-points, spin-polarised): 6.2 to 11 min each on 16 vCPUs (Intel Xeon), summing to 25 min.", "Together these used 18 vCPU-hours."]}}